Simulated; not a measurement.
{"material": "monolayer antimonene on NbC(100)", "family": "contacts to monolayer semiconductors", "design": {"channel": "antimonene", "contact": "NbC", "face": null}, "system": "monolayer antimonene on NbC(100)", "channel": "antimonene", "contact": "NbC", "contact_structure": "rock salt", "contact_face": "(100)", "method": "One unstrained sheet on a slab of the contact, relaxed in r²SCAN+rVV10 by our DFT code, with 0.1 eV of Gaussian smearing, from a structure that the learned potential PET-MAD had chosen and relaxed. The free sheet's HSE06 band edges, with spin–orbit shifts from r²SCAN in VASP, are placed by the electrostatic potential at the sheet's innermost atoms. The values are the cells' weighted mean.", "check_against_measurements": {"summary": "Against published spectra of 18 monolayers on clean conductors (such as those of Bruix et al.), hole barriers were 0.20 eV off (root mean square, and 0.64 at worst), and the change from one channel to another 0.13 eV off, while three monolayer transistors' electron barriers (Xing et al. and Liu et al.) were 0.16 to 0.63 eV under the calculated ones. The change from one contact to another is much less sure: in those spectra it was 0.23 eV off, no better than predicting no change (0.20), and in devices, mostly of thicker flakes that were calculated as one sheet, it was 0.34 eV off against 0.42, a gain that rests on one laboratory's series, with only 5 of 14 large calculated changes measured at half their size or more. One more measured contact gave no result, as its relaxation didn't settle. A later comparison, with one spectrum each of MoSSe, WSSe, PtTe₂, phosphorene, arsenene and PbI₂ (such as that of Sakano et al.), was worse: their hole barriers were 0.38 eV off (0.73 for phosphorene), and a change of channel 0.41 eV, against 0.73 for predicting none. Beyond those, only the dichalcogenides of Mo and W, PtSe₂, InSe and GaSe were compared. The other properties, the metallic compounds and most of the other contacts weren't.", "properties": {"electron barrier": {"bar": "missed, with an error of 0.23 eV in a change of contact in spectra, against 0.20 for predicting no change, though it met the bar in devices and, over all the spectra, for a change of channel", "least_change_taken_as_resolved": "0.45 eV"}, "hole barrier": {"bar": "missed, with an error of 0.23 eV in a change of contact in spectra, against 0.20 for predicting no change, though it met the bar in devices and, over all the spectra, for a change of channel", "least_change_taken_as_resolved": "0.45 eV"}}, "failed": {"a barrier's change between two contacts, against spectra": "an error in a change of 0.23 eV, against a bar of 0.40 and 0.20 for predicting no change, though it beat that against devices"}}, "limits": "This is an ideal, clean and static contact to an undoped sheet, unlike a metal that is evaporated straight onto one. The free sheet's edges are moved rigidly, which leaves out the contact's screening of the gap and the mixing of their states. Barriers read from transistors can be far lower. Only pure Fe, Co and Ni have spin, and no charge density wave is looked for, though a contact's free top layer can relax into one. The sheet can shift one thin slab's work function by up to about 0.3 eV.", "definitions": "The electron barrier is the sheet's conduction edge less the Fermi level, and the hole barrier the Fermi level less its valence edge. The spacing is between the two facing planes of atoms. The work of separation parts the two without letting either relax.", "free_sheet": {"structure": "buckled honeycomb", "lattice_A": [4.071, 4.071], "ionisation_energy_eV": 4.9, "electron_affinity_eV": 3.431}, "values": {"electron_barrier_eV": 0.407, "hole_barrier_eV": 1.063, "work_function_of_slab_underside_eV": 3.695, "vacuum_level_change_on_adding_sheet_eV": 0.194, "rigid_work_of_separation_J_per_m2": 0.677, "spacing_between_outer_planes_A": 2.972}, "cells": [{"contact_thickness": "4 planes", "contact_strains": [0.0089, -0.0232], "area_A2": 157.85, "weight": 0.5, "values": {"electron_barrier_eV": 0.404, "hole_barrier_eV": 1.065, "work_function_of_slab_underside_eV": 3.671, "vacuum_level_change_on_adding_sheet_eV": 0.216, "rigid_work_of_separation_J_per_m2": 0.646, "spacing_between_outer_planes_A": 3.007}, "largest_force_eV_per_A": 0.038, "structure_from_learned_potential": {"cell_A": [[0.0, 7.051, 0.0], [-22.388, -3.525, 0.0], [0.0, 0.0, 25.795]], "symbols": ["Sb", "Sb", "Sb", "Sb", "Sb", "Sb", "Sb", "Sb", "Sb", "Sb", "Sb", "Sb", "Sb", "Sb", "Sb", "Sb", "Sb", "Sb", "Sb", "Sb", "Sb", "Sb", "Nb", "Nb", "Nb", "Nb", "Nb", "Nb", "Nb", "Nb", "Nb", "Nb", "Nb", "Nb", "Nb", "Nb", "Nb", "Nb", "C", "C", "C", "C", "C", "C", "C", "C", "C", "C", "C", "C", "C", "C", "C", "C", "Nb", "Nb", "Nb", "Nb", "Nb", "Nb", "Nb", "Nb", "Nb", "Nb", "Nb", "Nb", "Nb", "Nb", "Nb", "Nb", "C", "C", "C", "C", "C", "C", "C", "C", "C", "C", "C", "C", "C", "C", "C", "C", "Nb", "Nb", "Nb", "Nb", "Nb", "Nb", "Nb", "Nb", "Nb", "Nb", "Nb", "Nb", "Nb", "Nb", "Nb", "Nb", "C", "C", "C", "C", "C", "C", "C", "C", "C", "C", "C", "C", "C", "C", "C", "C", "Nb", "Nb", "Nb", "Nb", "Nb", "Nb", "Nb", "Nb", "Nb", "Nb", "Nb", "Nb", "Nb", "Nb", "Nb", "Nb", "C", "C", "C", "C", "C", "C", "C", "C", "C", "C", "C", "C", "C", "C", "C", "C"], "positions_A": [[-30.364, 0.401, 17.065], [-28.346, 1.702, 18.699], [-26.2, 0.669, 17.088], [-24.092, 1.797, 18.722], [-28.387, 4.046, 17.044], [-26.25, 5.263, 18.605], [-22.037, 0.68, 17.024], [-20.03, 1.963, 18.624], [-24.034, 4.172, 17.092], [-22.004, 5.428, 18.729], [-18.03, 0.84, 16.907], [-15.98, 1.821, 18.626], [-20.091, 4.287, 16.916], [-17.978, 5.425, 18.421], [-14.062, 0.548, 16.912], [-12.047, 1.739, 18.525], [-15.928, 4.091, 16.884], [-14.013, 5.306, 18.616], [-9.931, 0.486, 17.028], [-7.967, 1.647, 18.795], [-12.05, 4.13, 16.918], [-10.024, 5.17, 18.652], [-2.806, 5.726, 13.666], [-1.411, 2.861, 13.667], [-0.02, 0.0, 13.674], [-5.585, 4.404, 13.668], [-4.195, 1.542, 13.662], [-8.385, 3.112, 13.698], [-6.974, 0.228, 13.694], [-12.571, 4.613, 13.714], [-11.176, 1.761, 13.668], [-9.786, -1.076, 13.674], [-15.408, 3.33, 13.709], [-13.993, 0.449, 13.726], [-18.195, 1.954, 13.696], [-16.799, -0.881, 13.666], [-21.02, 0.658, 13.695], [-19.607, -2.223, 13.709], [-21.718, -1.442, 13.888], [-20.309, 2.726, 13.885], [-18.909, -0.135, 13.876], [-2.115, 0.772, 13.862], [-0.729, 4.963, 13.879], [-4.88, -0.558, 13.88], [-3.495, 3.621, 13.863], [-9.074, 1.008, 13.866], [-7.681, 5.204, 13.882], [-6.279, 2.328, 13.886], [-11.873, -0.325, 13.897], [-10.468, 3.857, 13.885], [-14.692, -1.646, 13.884], [-13.284, 2.538, 13.892], [-17.511, 4.073, 13.885], [-16.099, 1.21, 13.885], [-2.099, 0.771, 11.518], [-0.7, 4.957, 11.518], [-21.689, -1.432, 11.518], [-4.898, -0.551, 11.518], [-3.498, 3.635, 11.518], [-7.696, 5.178, 11.518], [-6.297, 2.314, 11.518], [-11.894, -0.33, 11.518], [-10.495, 3.856, 11.518], [-9.095, 0.992, 11.518], [-14.692, -1.652, 11.518], [-13.293, 2.534, 11.518], [-17.491, 4.076, 11.518], [-16.092, 1.212, 11.518], [-20.29, 2.754, 11.518], [-18.89, -0.11, 11.518], [-20.989, 0.661, 11.6], [-19.59, -2.203, 11.6], [-18.191, 1.983, 11.6], [-1.399, 2.864, 11.6], [0.0, 0.0, 11.6], [-4.198, 1.542, 11.6], [-2.799, 5.729, 11.6], [-8.396, 3.085, 11.6], [-6.996, 0.22, 11.6], [-5.597, 4.407, 11.6], [-11.194, 1.763, 11.6], [-9.795, -1.102, 11.6], [-13.993, 0.441, 11.6], [-12.594, 4.627, 11.6], [-16.791, -0.881, 11.6], [-15.392, 3.305, 11.6], [-1.399, 2.864, 9.381], [0.0, 0.0, 9.381], [-20.989, 0.661, 9.381], [-4.198, 1.542, 9.381], [-2.799, 5.729, 9.381], [-6.996, 0.22, 9.381], [-5.597, 4.407, 9.381], [-11.194, 1.763, 9.381], [-9.795, -1.102, 9.381], [-8.396, 3.085, 9.381], [-13.993, 0.441, 9.381], [-12.594, 4.627, 9.381], [-16.791, -0.881, 9.381], [-15.392, 3.305, 9.381], [-19.59, -2.203, 9.381], [-18.191, 1.983, 9.381], [-20.29, 2.754, 9.281], [-18.89, -0.11, 9.281], [-17.491, 4.076, 9.281], [-0.7, 4.957, 9.281], [-21.689, -1.432, 9.281], [-3.498, 3.635, 9.281], [-2.099, 0.771, 9.281], [-7.696, 5.178, 9.281], [-6.297, 2.314, 9.281], [-4.898, -0.551, 9.281], [-10.495, 3.856, 9.281], [-9.095, 0.992, 9.281], [-13.293, 2.534, 9.281], [-11.894, -0.33, 9.281], [-16.092, 1.212, 9.281], [-14.692, -1.652, 9.281], [-0.7, 4.957, 7.217], [-21.689, -1.432, 7.217], [-20.29, 2.754, 7.217], [-3.498, 3.635, 7.217], [-2.099, 0.771, 7.217], [-6.297, 2.314, 7.217], [-4.898, -0.551, 7.217], [-10.495, 3.856, 7.217], [-9.095, 0.992, 7.217], [-7.696, 5.178, 7.217], [-13.293, 2.534, 7.217], [-11.894, -0.33, 7.217], [-16.092, 1.212, 7.217], [-14.692, -1.652, 7.217], [-18.89, -0.11, 7.217], [-17.491, 4.076, 7.217], [-19.59, -2.203, 7.0], [-18.191, 1.983, 7.0], [-16.791, -0.881, 7.0], [0.0, 0.0, 7.0], [-20.989, 0.661, 7.0], [-2.799, 5.729, 7.0], [-1.399, 2.864, 7.0], [-6.996, 0.22, 7.0], [-5.597, 4.407, 7.0], [-4.198, 1.542, 7.0], [-9.795, -1.102, 7.0], [-8.396, 3.085, 7.0], [-12.594, 4.627, 7.0], [-11.194, 1.763, 7.0], [-15.392, 3.305, 7.0], [-13.993, 0.441, 7.0]]}, "structure_after_dft": {"cell_A": [[0.0, 7.051, 0.0], [-22.388, -3.525, 0.0], [0.0, 0.0, 25.795]], "symbols": ["Sb", "Sb", "Sb", "Sb", "Sb", "Sb", "Sb", "Sb", "Sb", "Sb", "Sb", "Sb", "Sb", "Sb", "Sb", "Sb", "Sb", "Sb", "Sb", "Sb", "Sb", "Sb", "Nb", "Nb", "Nb", "Nb", "Nb", "Nb", "Nb", "Nb", "Nb", "Nb", "Nb", "Nb", "Nb", "Nb", "Nb", "Nb", "C", "C", "C", "C", "C", "C", "C", "C", "C", "C", "C", "C", "C", "C", "C", "C", "Nb", "Nb", "Nb", "Nb", "Nb", "Nb", "Nb", "Nb", "Nb", "Nb", "Nb", "Nb", "Nb", "Nb", "Nb", "Nb", "C", "C", "C", "C", "C", "C", "C", "C", "C", "C", "C", "C", "C", "C", "C", "C", "Nb", "Nb", "Nb", "Nb", "Nb", "Nb", "Nb", "Nb", "Nb", "Nb", "Nb", "Nb", "Nb", "Nb", "Nb", "Nb", "C", "C", "C", "C", "C", "C", "C", "C", "C", "C", "C", "C", "C", "C", "C", "C", "Nb", "Nb", "Nb", "Nb", "Nb", "Nb", "Nb", "Nb", "Nb", "Nb", "Nb", "Nb", "Nb", "Nb", "Nb", "Nb", "C", "C", "C", "C", "C", "C", "C", "C", "C", "C", "C", "C", "C", "C", "C", "C"], "positions_A": [[-30.226, 0.406, 16.848], [-28.106, 1.729, 18.324], [-25.913, 0.91, 16.618], [-23.901, 1.864, 18.459], [-28.396, 4.039, 16.685], [-26.008, 5.33, 17.786], [-21.839, 0.679, 16.856], [-19.848, 1.947, 18.475], [-23.628, 4.12, 16.686], [-21.839, 5.429, 18.526], [-17.854, 0.79, 16.792], [-15.857, 1.811, 18.526], [-19.864, 4.287, 16.834], [-17.783, 5.424, 18.367], [-13.921, 0.566, 16.846], [-11.893, 1.776, 18.409], [-15.776, 4.088, 16.824], [-13.849, 5.316, 18.516], [-9.794, 0.53, 16.9], [-7.781, 1.679, 18.594], [-11.891, 4.16, 16.822], [-9.823, 5.196, 18.484], [-2.815, 5.709, 13.728], [-1.402, 2.862, 13.694], [-0.029, 0.002, 13.734], [-5.595, 4.404, 13.693], [-4.187, 1.538, 13.697], [-8.39, 3.106, 13.741], [-6.981, 0.233, 13.744], [-12.569, 4.622, 13.742], [-11.177, 1.762, 13.7], [-9.783, -1.082, 13.708], [-15.397, 3.322, 13.742], [-13.991, 0.446, 13.754], [-18.188, 1.964, 13.727], [-16.797, -0.88, 13.7], [-21.007, 0.659, 13.741], [-19.606, -2.222, 13.747], [-21.7, -1.44, 13.853], [-20.298, 2.737, 13.851], [-18.903, -0.125, 13.846], [-2.126, 0.772, 13.822], [-0.719, 4.956, 13.842], [-4.887, -0.559, 13.841], [-3.502, 3.607, 13.806], [-9.077, 1.009, 13.829], [-7.686, 5.202, 13.838], [-6.287, 2.328, 13.85], [-11.88, -0.324, 13.87], [-10.473, 3.86, 13.85], [-14.686, -1.643, 13.851], [-13.285, 2.54, 13.858], [-17.499, 4.074, 13.857], [-16.087, 1.214, 13.85], [-2.099, 0.771, 11.546], [-0.7, 4.957, 11.546], [-21.689, -1.432, 11.546], [-4.898, -0.551, 11.546], [-3.498, 3.635, 11.546], [-7.696, 5.178, 11.546], [-6.297, 2.314, 11.546], [-11.894, -0.33, 11.546], [-10.495, 3.856, 11.546], [-9.095, 0.992, 11.546], [-14.692, -1.652, 11.546], [-13.293, 2.534, 11.546], [-17.491, 4.076, 11.546], [-16.092, 1.212, 11.546], [-20.29, 2.754, 11.546], [-18.89, -0.11, 11.546], [-20.989, 0.661, 11.65], [-19.59, -2.203, 11.65], [-18.191, 1.983, 11.65], [-1.399, 2.864, 11.65], [0.0, 0.0, 11.65], [-4.198, 1.542, 11.65], [-2.799, 5.729, 11.65], [-8.396, 3.085, 11.65], [-6.996, 0.22, 11.65], [-5.597, 4.407, 11.65], [-11.194, 1.763, 11.65], [-9.795, -1.102, 11.65], [-13.993, 0.441, 11.65], [-12.594, 4.627, 11.65], [-16.791, -0.881, 11.65], [-15.392, 3.305, 11.65], [-1.399, 2.864, 9.43], [0.0, 0.0, 9.43], [-20.989, 0.661, 9.43], [-4.198, 1.542, 9.43], [-2.799, 5.729, 9.43], [-6.996, 0.22, 9.43], [-5.597, 4.407, 9.43], [-11.194, 1.763, 9.43], [-9.795, -1.102, 9.43], [-8.396, 3.085, 9.43], [-13.993, 0.441, 9.43], [-12.594, 4.627, 9.43], [-16.791, -0.881, 9.43], [-15.392, 3.305, 9.43], [-19.59, -2.203, 9.43], [-18.191, 1.983, 9.43], [-20.29, 2.754, 9.291], [-18.89, -0.11, 9.291], [-17.491, 4.076, 9.291], [-0.7, 4.957, 9.291], [-21.689, -1.432, 9.291], [-3.498, 3.635, 9.291], [-2.099, 0.771, 9.291], [-7.696, 5.178, 9.291], [-6.297, 2.314, 9.291], [-4.898, -0.551, 9.291], [-10.495, 3.856, 9.291], [-9.095, 0.992, 9.291], [-13.293, 2.534, 9.291], [-11.894, -0.33, 9.291], [-16.092, 1.212, 9.291], [-14.692, -1.652, 9.291], [-0.7, 4.957, 7.249], [-21.689, -1.432, 7.249], [-20.29, 2.754, 7.249], [-3.498, 3.635, 7.249], [-2.099, 0.771, 7.249], [-6.297, 2.314, 7.249], [-4.898, -0.551, 7.249], [-10.495, 3.856, 7.249], [-9.095, 0.992, 7.249], [-7.696, 5.178, 7.249], [-13.293, 2.534, 7.249], [-11.894, -0.33, 7.249], [-16.092, 1.212, 7.249], [-14.692, -1.652, 7.249], [-18.89, -0.11, 7.249], [-17.491, 4.076, 7.249], [-19.59, -2.203, 7.077], [-18.191, 1.983, 7.077], [-16.791, -0.881, 7.077], [0.0, 0.0, 7.077], [-20.989, 0.661, 7.077], [-2.799, 5.729, 7.077], [-1.399, 2.864, 7.077], [-6.996, 0.22, 7.077], [-5.597, 4.407, 7.077], [-4.198, 1.542, 7.077], [-9.795, -1.102, 7.077], [-8.396, 3.085, 7.077], [-12.594, 4.627, 7.077], [-11.194, 1.763, 7.077], [-15.392, 3.305, 7.077], [-13.993, 0.441, 7.077]]}}, {"contact_thickness": "5 planes", "contact_strains": [0.0089, -0.0232], "area_A2": 157.85, "weight": 0.5, "values": {"electron_barrier_eV": 0.409, "hole_barrier_eV": 1.06, "work_function_of_slab_underside_eV": 3.719, "vacuum_level_change_on_adding_sheet_eV": 0.173, "rigid_work_of_separation_J_per_m2": 0.708, "spacing_between_outer_planes_A": 2.936}, "largest_force_eV_per_A": 0.02, "structure_from_learned_potential": {"cell_A": [[0.0, 7.051, 0.0], [-22.388, -3.525, 0.0], [0.0, 0.0, 28.037]], "symbols": ["Sb", "Sb", "Sb", "Sb", "Sb", "Sb", "Sb", "Sb", "Sb", "Sb", "Sb", "Sb", "Sb", "Sb", "Sb", "Sb", "Sb", "Sb", "Sb", "Sb", "Sb", "Sb", "Nb", "Nb", "Nb", "Nb", "Nb", "Nb", "Nb", "Nb", "Nb", "Nb", "Nb", "Nb", "Nb", "Nb", "Nb", "Nb", "C", "C", "C", "C", "C", "C", "C", "C", "C", "C", "C", "C", "C", "C", "C", "C", "Nb", "Nb", "Nb", "Nb", "Nb", "Nb", "Nb", "Nb", "Nb", "Nb", "Nb", "Nb", "Nb", "Nb", "Nb", "Nb", "C", "C", "C", "C", "C", "C", "C", "C", "C", "C", "C", "C", "C", "C", "C", "C", "Nb", "Nb", "Nb", "Nb", "Nb", "Nb", "Nb", "Nb", "Nb", "Nb", "Nb", "Nb", "Nb", "Nb", "Nb", "Nb", "C", "C", "C", "C", "C", "C", "C", "C", "C", "C", "C", "C", "C", "C", "C", "C", "Nb", "Nb", "Nb", "Nb", "Nb", "Nb", "Nb", "Nb", "Nb", "Nb", "Nb", "Nb", "Nb", "Nb", "Nb", "Nb", "C", "C", "C", "C", "C", "C", "C", "C", "C", "C", "C", "C", "C", "C", "C", "C", "Nb", "Nb", "Nb", "Nb", "Nb", "Nb", "Nb", "Nb", "Nb", "Nb", "Nb", "Nb", "Nb", "Nb", "Nb", "Nb", "C", "C", "C", "C", "C", "C", "C", "C", "C", "C", "C", "C", "C", "C", "C", "C"], "positions_A": [[-30.372, 0.356, 19.306], [-28.349, 1.659, 20.933], [-26.193, 0.637, 19.327], [-24.084, 1.764, 20.967], [-28.393, 4.005, 19.28], [-26.245, 5.221, 20.829], [-22.027, 0.65, 19.269], [-20.026, 1.936, 20.872], [-24.018, 4.132, 19.327], [-21.999, 5.398, 20.974], [-18.02, 0.81, 19.162], [-15.973, 1.796, 20.882], [-20.077, 4.264, 19.168], [-17.969, 5.398, 20.682], [-14.064, 0.52, 19.161], [-12.042, 1.706, 20.764], [-15.926, 4.062, 19.138], [-14.011, 5.278, 20.866], [-9.929, 0.436, 19.274], [-7.966, 1.604, 21.037], [-12.051, 4.102, 19.164], [-10.024, 5.125, 20.904], [-2.807, 5.726, 15.927], [-1.413, 2.86, 15.927], [-0.022, -0.001, 15.935], [-5.585, 4.403, 15.927], [-4.196, 1.542, 15.922], [-8.386, 3.111, 15.963], [-6.974, 0.228, 15.957], [-12.571, 4.612, 15.975], [-11.178, 1.761, 15.928], [-9.787, -1.076, 15.935], [-15.41, 3.328, 15.972], [-13.994, 0.446, 15.987], [-18.197, 1.954, 15.955], [-16.801, -0.882, 15.926], [-21.021, 0.656, 15.957], [-19.609, -2.226, 15.971], [-21.718, -1.445, 16.148], [-20.31, 2.723, 16.144], [-18.911, -0.136, 16.132], [-2.116, 0.772, 16.119], [-0.729, 4.962, 16.138], [-4.879, -0.56, 16.139], [-3.495, 3.621, 16.12], [-9.073, 1.009, 16.124], [-7.681, 5.205, 16.143], [-6.278, 2.328, 16.148], [-11.874, -0.326, 16.155], [-10.468, 3.857, 16.144], [-14.692, -1.648, 16.142], [-13.285, 2.536, 16.15], [-17.513, 4.072, 16.143], [-16.1, 1.21, 16.143], [-2.099, 0.771, 13.81], [-0.7, 4.957, 13.81], [-21.689, -1.432, 13.81], [-4.898, -0.551, 13.81], [-3.498, 3.635, 13.81], [-7.696, 5.178, 13.81], [-6.297, 2.314, 13.81], [-11.894, -0.33, 13.81], [-10.495, 3.856, 13.81], [-9.095, 0.992, 13.81], [-14.692, -1.652, 13.81], [-13.293, 2.534, 13.81], [-17.491, 4.076, 13.81], [-16.092, 1.212, 13.81], [-20.29, 2.754, 13.81], [-18.89, -0.11, 13.81], [-20.989, 0.661, 13.834], [-19.59, -2.203, 13.834], [-18.191, 1.983, 13.834], [-1.399, 2.864, 13.834], [0.0, 0.0, 13.834], [-4.198, 1.542, 13.834], [-2.799, 5.729, 13.834], [-8.396, 3.085, 13.834], [-6.996, 0.22, 13.834], [-5.597, 4.407, 13.834], [-11.194, 1.763, 13.834], [-9.795, -1.102, 13.834], [-13.993, 0.441, 13.834], [-12.594, 4.627, 13.834], [-16.791, -0.881, 13.834], [-15.392, 3.305, 13.834], [-1.399, 2.864, 11.556], [0.0, 0.0, 11.556], [-20.989, 0.661, 11.556], [-4.198, 1.542, 11.556], [-2.799, 5.729, 11.556], [-6.996, 0.22, 11.556], [-5.597, 4.407, 11.556], [-11.194, 1.763, 11.556], [-9.795, -1.102, 11.556], [-8.396, 3.085, 11.556], [-13.993, 0.441, 11.556], [-12.594, 4.627, 11.556], [-16.791, -0.881, 11.556], [-15.392, 3.305, 11.556], [-19.59, -2.203, 11.556], [-18.191, 1.983, 11.556], [-20.29, 2.754, 11.581], [-18.89, -0.11, 11.581], [-17.491, 4.076, 11.581], [-0.7, 4.957, 11.581], [-21.689, -1.432, 11.581], [-3.498, 3.635, 11.581], [-2.099, 0.771, 11.581], [-7.696, 5.178, 11.581], [-6.297, 2.314, 11.581], [-4.898, -0.551, 11.581], [-10.495, 3.856, 11.581], [-9.095, 0.992, 11.581], [-13.293, 2.534, 11.581], [-11.894, -0.33, 11.581], [-16.092, 1.212, 11.581], [-14.692, -1.652, 11.581], [-0.7, 4.957, 9.359], [-21.689, -1.432, 9.359], [-20.29, 2.754, 9.359], [-3.498, 3.635, 9.359], [-2.099, 0.771, 9.359], [-6.297, 2.314, 9.359], [-4.898, -0.551, 9.359], [-10.495, 3.856, 9.359], [-9.095, 0.992, 9.359], [-7.696, 5.178, 9.359], [-13.293, 2.534, 9.359], [-11.894, -0.33, 9.359], [-16.092, 1.212, 9.359], [-14.692, -1.652, 9.359], [-18.89, -0.11, 9.359], [-17.491, 4.076, 9.359], [-19.59, -2.203, 9.296], [-18.191, 1.983, 9.296], [-16.791, -0.881, 9.296], [0.0, 0.0, 9.296], [-20.989, 0.661, 9.296], [-2.799, 5.729, 9.296], [-1.399, 2.864, 9.296], [-6.996, 0.22, 9.296], [-5.597, 4.407, 9.296], [-4.198, 1.542, 9.296], [-9.795, -1.102, 9.296], [-8.396, 3.085, 9.296], [-12.594, 4.627, 9.296], [-11.194, 1.763, 9.296], [-15.392, 3.305, 9.296], [-13.993, 0.441, 9.296], [0.0, 0.0, 7.221], [-20.989, 0.661, 7.221], [-19.59, -2.203, 7.221], [-2.799, 5.729, 7.221], [-1.399, 2.864, 7.221], [-5.597, 4.407, 7.221], [-4.198, 1.542, 7.221], [-9.795, -1.102, 7.221], [-8.396, 3.085, 7.221], [-6.996, 0.22, 7.221], [-12.594, 4.627, 7.221], [-11.194, 1.763, 7.221], [-15.392, 3.305, 7.221], [-13.993, 0.441, 7.221], [-18.191, 1.983, 7.221], [-16.791, -0.881, 7.221], [-18.89, -0.11, 7.0], [-17.491, 4.076, 7.0], [-16.092, 1.212, 7.0], [-21.689, -1.432, 7.0], [-20.29, 2.754, 7.0], [-2.099, 0.771, 7.0], [-0.7, 4.957, 7.0], [-6.297, 2.314, 7.0], [-4.898, -0.551, 7.0], [-3.498, 3.635, 7.0], [-9.095, 0.992, 7.0], [-7.696, 5.178, 7.0], [-11.894, -0.33, 7.0], [-10.495, 3.856, 7.0], [-14.692, -1.652, 7.0], [-13.293, 2.534, 7.0]]}, "structure_after_dft": {"cell_A": [[0.0, 7.051, 0.0], [-22.388, -3.525, 0.0], [0.0, 0.0, 28.037]], "symbols": ["Sb", "Sb", "Sb", "Sb", "Sb", "Sb", "Sb", "Sb", "Sb", "Sb", "Sb", "Sb", "Sb", "Sb", "Sb", "Sb", "Sb", "Sb", "Sb", "Sb", "Sb", "Sb", "Nb", "Nb", "Nb", "Nb", "Nb", "Nb", "Nb", "Nb", "Nb", "Nb", "Nb", "Nb", "Nb", "Nb", "Nb", "Nb", "C", "C", "C", "C", "C", "C", "C", "C", "C", "C", "C", "C", "C", "C", "C", "C", "Nb", "Nb", "Nb", "Nb", "Nb", "Nb", "Nb", "Nb", "Nb", "Nb", "Nb", "Nb", "Nb", "Nb", "Nb", "Nb", "C", "C", "C", "C", "C", "C", "C", "C", "C", "C", "C", "C", "C", "C", "C", "C", "Nb", "Nb", "Nb", "Nb", "Nb", "Nb", "Nb", "Nb", "Nb", "Nb", "Nb", "Nb", "Nb", "Nb", "Nb", "Nb", "C", "C", "C", "C", "C", "C", "C", "C", "C", "C", "C", "C", "C", "C", "C", "C", "Nb", "Nb", "Nb", "Nb", "Nb", "Nb", "Nb", "Nb", "Nb", "Nb", "Nb", "Nb", "Nb", "Nb", "Nb", "Nb", "C", "C", "C", "C", "C", "C", "C", "C", "C", "C", "C", "C", "C", "C", "C", "C", "Nb", "Nb", "Nb", "Nb", "Nb", "Nb", "Nb", "Nb", "Nb", "Nb", "Nb", "Nb", "Nb", "Nb", "Nb", "Nb", "C", "C", "C", "C", "C", "C", "C", "C", "C", "C", "C", "C", "C", "C", "C", "C"], "positions_A": [[-30.23, 0.356, 19.055], [-28.091, 1.681, 20.491], [-25.855, 0.921, 18.798], [-23.855, 1.836, 20.691], [-28.377, 4.017, 18.881], [-25.966, 5.324, 19.941], [-21.796, 0.675, 19.082], [-19.83, 1.96, 20.717], [-23.58, 4.076, 18.894], [-21.822, 5.426, 20.752], [-17.839, 0.825, 19.025], [-15.827, 1.799, 20.771], [-19.845, 4.29, 19.06], [-17.742, 5.437, 20.552], [-13.905, 0.546, 19.076], [-11.854, 1.755, 20.604], [-15.734, 4.058, 19.05], [-13.834, 5.303, 20.754], [-9.747, 0.48, 19.123], [-7.744, 1.646, 20.824], [-11.879, 4.156, 19.045], [-9.8, 5.155, 20.716], [-2.817, 5.706, 16.012], [-1.399, 2.861, 15.97], [-0.036, 0.006, 16.02], [-5.6, 4.402, 15.968], [-4.182, 1.537, 15.978], [-8.392, 3.112, 16.029], [-6.974, 0.235, 16.025], [-12.563, 4.615, 16.026], [-11.182, 1.76, 15.979], [-9.785, -1.073, 15.991], [-15.401, 3.331, 16.029], [-13.992, 0.444, 16.04], [-18.185, 1.953, 16.014], [-16.8, -0.882, 15.977], [-21.014, 0.662, 16.029], [-19.605, -2.23, 16.032], [-21.705, -1.439, 16.143], [-20.298, 2.732, 16.141], [-18.898, -0.13, 16.139], [-2.129, 0.775, 16.115], [-0.724, 4.955, 16.133], [-4.885, -0.563, 16.131], [-3.506, 3.601, 16.101], [-9.079, 1.014, 16.118], [-7.686, 5.205, 16.134], [-6.287, 2.331, 16.139], [-11.875, -0.323, 16.163], [-10.471, 3.86, 16.144], [-14.689, -1.641, 16.143], [-13.281, 2.538, 16.15], [-17.498, 4.074, 16.149], [-16.09, 1.212, 16.141], [-2.099, 0.771, 13.869], [-0.7, 4.957, 13.869], [-21.689, -1.432, 13.869], [-4.898, -0.551, 13.869], [-3.498, 3.635, 13.869], [-7.696, 5.178, 13.869], [-6.297, 2.314, 13.869], [-11.894, -0.33, 13.869], [-10.495, 3.856, 13.869], [-9.095, 0.992, 13.869], [-14.692, -1.652, 13.869], [-13.293, 2.534, 13.869], [-17.491, 4.076, 13.869], [-16.092, 1.212, 13.869], [-20.29, 2.754, 13.869], [-18.89, -0.11, 13.869], [-20.989, 0.661, 13.868], [-19.59, -2.203, 13.868], [-18.191, 1.983, 13.868], [-1.399, 2.864, 13.868], [0.0, 0.0, 13.868], [-4.198, 1.542, 13.868], [-2.799, 5.729, 13.868], [-8.396, 3.085, 13.868], [-6.996, 0.22, 13.868], [-5.597, 4.407, 13.868], [-11.194, 1.763, 13.868], [-9.795, -1.102, 13.868], [-13.993, 0.441, 13.868], [-12.594, 4.627, 13.868], [-16.791, -0.881, 13.868], [-15.392, 3.305, 13.868], [-1.399, 2.864, 11.616], [0.0, 0.0, 11.616], [-20.989, 0.661, 11.616], [-4.198, 1.542, 11.616], [-2.799, 5.729, 11.616], [-6.996, 0.22, 11.616], [-5.597, 4.407, 11.616], [-11.194, 1.763, 11.616], [-9.795, -1.102, 11.616], [-8.396, 3.085, 11.616], [-13.993, 0.441, 11.616], [-12.594, 4.627, 11.616], [-16.791, -0.881, 11.616], [-15.392, 3.305, 11.616], [-19.59, -2.203, 11.616], [-18.191, 1.983, 11.616], [-20.29, 2.754, 11.622], [-18.89, -0.11, 11.622], [-17.491, 4.076, 11.622], [-0.7, 4.957, 11.622], [-21.689, -1.432, 11.622], [-3.498, 3.635, 11.622], [-2.099, 0.771, 11.622], [-7.696, 5.178, 11.622], [-6.297, 2.314, 11.622], [-4.898, -0.551, 11.622], [-10.495, 3.856, 11.622], [-9.095, 0.992, 11.622], [-13.293, 2.534, 11.622], [-11.894, -0.33, 11.622], [-16.092, 1.212, 11.622], [-14.692, -1.652, 11.622], [-0.7, 4.957, 9.392], [-21.689, -1.432, 9.392], [-20.29, 2.754, 9.392], [-3.498, 3.635, 9.392], [-2.099, 0.771, 9.392], [-6.297, 2.314, 9.392], [-4.898, -0.551, 9.392], [-10.495, 3.856, 9.392], [-9.095, 0.992, 9.392], [-7.696, 5.178, 9.392], [-13.293, 2.534, 9.392], [-11.894, -0.33, 9.392], [-16.092, 1.212, 9.392], [-14.692, -1.652, 9.392], [-18.89, -0.11, 9.392], [-17.491, 4.076, 9.392], [-19.59, -2.203, 9.36], [-18.191, 1.983, 9.36], [-16.791, -0.881, 9.36], [0.0, 0.0, 9.36], [-20.989, 0.661, 9.36], [-2.799, 5.729, 9.36], [-1.399, 2.864, 9.36], [-6.996, 0.22, 9.36], [-5.597, 4.407, 9.36], [-4.198, 1.542, 9.36], [-9.795, -1.102, 9.36], [-8.396, 3.085, 9.36], [-12.594, 4.627, 9.36], [-11.194, 1.763, 9.36], [-15.392, 3.305, 9.36], [-13.993, 0.441, 9.36], [0.0, 0.0, 7.262], [-20.989, 0.661, 7.262], [-19.59, -2.203, 7.262], [-2.799, 5.729, 7.262], [-1.399, 2.864, 7.262], [-5.597, 4.407, 7.262], [-4.198, 1.542, 7.262], [-9.795, -1.102, 7.262], [-8.396, 3.085, 7.262], [-6.996, 0.22, 7.262], [-12.594, 4.627, 7.262], [-11.194, 1.763, 7.262], [-15.392, 3.305, 7.262], [-13.993, 0.441, 7.262], [-18.191, 1.983, 7.262], [-16.791, -0.881, 7.262], [-18.89, -0.11, 7.082], [-17.491, 4.076, 7.082], [-16.092, 1.212, 7.082], [-21.689, -1.432, 7.082], [-20.29, 2.754, 7.082], [-2.099, 0.771, 7.082], [-0.7, 4.957, 7.082], [-6.297, 2.314, 7.082], [-4.898, -0.551, 7.082], [-3.498, 3.635, 7.082], [-9.095, 0.992, 7.082], [-7.696, 5.178, 7.082], [-11.894, -0.33, 7.082], [-10.495, 3.856, 7.082], [-14.692, -1.652, 7.082], [-13.293, 2.534, 7.082]]}}], "run_times": ["starting structure from the learned potential PET-MAD, 2 runs (150 to 182 atoms): 58 to 114 s each on 16 vCPUs (AMD EPYC, Intel Xeon).", "r²SCAN+rVV10 relaxation in our DFT code, 2 runs (150 to 182 atoms): 2,717 to 5,502 s each on 60 vCPUs (Intel Xeon).", "r²SCAN+rVV10 single point in our DFT code, 2 runs (150 to 182 atoms): 270 to 623 s each on 60 vCPUs (Intel Xeon).", "r²SCAN+rVV10 single points on the whole and its two parts in our DFT code, 2 runs (150 to 182 atoms): 506 to 565 s each on 60 vCPUs (Intel Xeon)."]}